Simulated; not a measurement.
{"formula": "Sr2CoTaO6", "space_group": "Fm-3m", "property": "point defect", "of": {"defect": "Ta vacancy"}, "method": {"name": "DD-RSH-CAM supercell at one k-point, with the atoms held where r²SCAN left them after a search in PBEsol, and corrected for its size", "program": "VASP 6.6.1, with our DFT code for the band gap and the permittivities, and pydefect 0.10.1 for the correction"}, "notes": ["The host's Co may turn high-spin beside a defect, which wasn't sought, so lower states may have been missed.", "The remaining notes are on the crystal's structure and ground state.", "The gap in r²SCAN is typically 20 to 30% too narrow, by our tests."], "caution": "Some of these results are doubtful; see the notes after them.", "values": {"stable_charges": null, "transition_levels": null}, "structure": {"cell": {"a": 7.765}, "sites": [["Sr", "8c", 0.25, 0.25, 0.25], ["Co", "4a", 0, 0, 0], ["Ta", "4b", 0.5, 0.5, 0.5], ["O", "24e", 0.2461, 0, 0]], "relaxed_in": "r²SCAN", "starting_structure": "a calculated one from the Open Quantum Materials Database"}, "ground_state": {"method": "r²SCAN", "program": "our DFT code", "energy_above_hull_meV_per_atom": 0, "magnetic_order": "none"}, "notes_on_the_results": {"notes": ["Charges from +1 to −5 were calculated, in a supercell of 60 atoms whose images lie 9.5 Å apart. There, at one mean-value k-point, away from Γ, VASP relaxed 35 defect structures with PBEsol, and then, with r²SCAN, the best at each charge that the defect held. A relaxation stops, often at its first step in the second functional, once it is predicted to gain under 4 meV more in the first or 8 meV in the second, and that gain is counted. One that runs out of steps may have up to 50 meV left. The size correction (after Kumagai and Oba) uses a static permittivity of 21.", "VASP then ran DD-RSH-CAM on eight of the defect's structures and on the perfect cell, with the atoms held. Those are the states that were stable in r²SCAN or might become so, and the hybrid hasn't tested any other charge. The valence-band top is the perfect cell's highest level, moved by r²SCAN's step from its k-point to the true top, and the gap of 5.7 eV is DD-RSH-CAM's by our DFT code. These values leave out spin–orbit coupling, which narrows the ground state's gap by 0.03 eV. DD-RSH-CAM's share of exact exchange falls from 100% at short range to 18% at long range, which is the inverse of the crystal's electronic permittivity, and is half way between at 0.3 Å. Where a band edge is made of d levels whose shell isn't full, DD-RSH-CAM's gap can be far too wide: by 1 to 3 eV in the monoxides from MnO to NiO (Liu et al., 2020, J. Phys.: Condens. Matter 32, 015502). In our tests it is 0.7 eV too wide in TiO₂, whose shell is empty, and in LiCoO₂, whose cobalt has no moment, it is 6.5 eV where HSE06 gives 4.2.", "Its levels in DD-RSH-CAM aren't settled, since not every run finished soundly.", "Counting from the valence-band top, the study from r²SCAN's energies, in HSE06's gap of 4.0 eV, has (+1/−2) at 1.32 eV; (−2/−3) at 2.25 eV; (−3/−4) at 2.59 eV; (−4/−5) at 2.72 eV. That puts (+1/−2) 2.66 eV, (−2/−3) 1.73 eV, (−3/−4) 1.39 eV and (−4/−5) 1.26 eV below HSE06's conduction-band bottom. Not all of that study's levels are settled.", "These further numbers aren't settled. By DD-RSH-CAM's own states, at 0, −1, −2, −3, −4 and −5, (0/−1) lies 1.28 eV above the valence-band top, (−1/−2) lies 1.92 eV above the valence-band top, (−2/−4) lies 2.16 eV above the valence-band top and (−4/−5) lies 2.73 eV below the conduction-band bottom."], "on_the_method": {"known_error": "This sort of defect wasn't checked systematically, but donors' levels deeper than 0.1 eV were 0.4 eV from measured ones on average, and anion vacancies' 0.2 eV."}}, "run_times": {"this_property": ["Our DFT code, r²SCAN DFPT permittivity and Born charges with their ground state (10 atoms, 5×5×5 k-mesh, further k-points of its own for the field's response): 43 s on 4 vCPUs (AMD EPYC).", "Our DFT code, RPA@r²SCAN dielectric matrix at one q-point with its ground state (10 atoms, 4 k-points, 1,051 empty bands, 150 eV screening cutoff): 7 s on 16 vCPUs (AMD EPYC).", "Our DFT code, DD-RSH-CAM single point (10 atoms, 5×5×5 k-mesh): 18 s on 16 vCPUs (AMD EPYC).", "Our DFT code, DD-RSH-CAM's screened stand-in single point with band energies (10 atoms, 5×5×5 k-mesh, bands at 1 k-point): 26 s on 16 vCPUs (AMD EPYC).", "Our DFT code, r²SCAN single point (10 atoms, 5×5×5 k-mesh): 5 s on 4 vCPUs (AMD EPYC).", "Our DFT code, HSE06 single point with band energies (10 atoms, 5×5×5 k-mesh, bands at 1 k-point): 11 s on 16 vCPUs (AMD EPYC).", "Our DFT code, r²SCAN single point with band energies (10 atoms, 6×6×6 k-mesh, bands at 4 k-points): 6 s on 4 vCPUs (AMD EPYC).", "Our DFT code, r²SCAN DFPT Γ-point phonons, permittivity and Born charges with their ground state (10 atoms, 5×5×5 k-mesh, further k-points of its own for the field's response): 27 s on 16 vCPUs (AMD EPYC).", "pydefect, finite-size charge corrections, 49 runs: 2 to 4 s each on 4 vCPUs (AMD EPYC), summing to 2.1 min.", "Its runs, timed or not, include those on the perfect crystal, and the semilocal search for the defect's structures."]}}